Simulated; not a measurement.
{"formula": "Sc3ZrPd4", "space_group": "R-3m", "property": "orbital make-up of the electronic states", "method": {"name": "r²SCAN, with Löwdin's projections of the states", "program": "our DFT code", "known_error": "In our tests on 61 crystals, our DFT code and VASP agreed within 0.05 eV on a centre and 1 point on a share nine times in ten, but another choice of orbitals often changes a share by 10 to 60% of itself, and typically moves a centre by 0.1 eV, or by 0.3 for an early metal's d and 0.7 for a metal's p."}, "notes": ["Our DFT code projects the states on free atoms' orbitals, made orthogonal by Löwdin's method, and our own script averages over energy, so counts and shares are approximate.", "A shell's centre is the mean energy of the middle 80% of its filled states, over all its element's atoms, and its marks are the means around their 10% and 90% points. Its count includes its share of the bonds, so a formally empty shell has one too.", "Energies are from the Fermi level, and states are counted down to −12 eV, or −17 for Sc 3d and Zr 4d. A shell may have gaps between its marks, so its centre is a mean and needn't be a level. Weight in a distant band can pull a mark far out, and the centre too.", "Densities of states are of both spins, and are converged to about 5%, except beside narrow peaks and in dips. Those at the Fermi level are averaged over about 0.1 eV, so beside a steep edge they take in its tail.", "The rest of the states lies in shells that aren't named, such as most elements' outer s, or in no orbital, as between the atoms. Most metals' empty p shells aren't projected on, so their neighbours' counts and shares take in part of that weight.", "The d shell of Sc is wide enough to take in part of the neighbours' states, so its weight in the filled states and at the Fermi level can be too high."], "values": {"filled_shells": {"Sc 3d": {"electrons_per_atom": 1.7, "centre_eV": -2.44, "lower_mark_eV": -4.6, "upper_mark_eV": -0.3}, "Zr 4d": {"electrons_per_atom": 3.0, "centre_eV": -2.65, "lower_mark_eV": -4.8, "upper_mark_eV": -0.3}, "Pd 4d": {"electrons_per_atom": 9.3, "centre_eV": -3.77, "lower_mark_eV": -4.7, "upper_mark_eV": -2.6}}, "states_at_the_fermi_level_per_eV_per_atom": 0.72, "mean_states_per_eV_per_atom_in_ranges_from_the_fermi_level": {"−1.5 to 0 eV": 0.53, "−0.3 to 0 eV": 0.65, "0 to 0.3 eV": 0.81, "0 to 1.5 eV": 1.2}, "shares_at_the_fermi_level_percent": {"Sc 3d": 41, "Zr 4d": 23, "Pd 4d": 15, "the rest": 22}, "states_at_the_fermi_level_per_eV_per_atom_of_its_element": {"Sc 3d": 0.78, "Zr 4d": 1.31, "Pd 4d": 0.21}}, "structure": {"cell": {"a": 4.68, "c": 22.975}, "sites": [["Sc", "3a", 0, 0, 0], ["Sc", "6c", 0, 0, 0.2522], ["Zr", "3b", 0, 0, 0.5], ["Pd", "6c", 0, 0, 0.1282], ["Pd", "6c", 0, 0, 0.3774]], "relaxed_in": "r²SCAN", "starting_structure": "a calculated one from the Alexandria database"}, "ground_state": {"method": "r²SCAN", "program": "our DFT code", "energy_above_hull_meV_per_atom": 28, "magnetic_order": "none"}, "notes_on_the_results": {"notes": ["Within 1.5 eV of the Fermi level the density of states, per eV and atom and averaged over about 0.1 eV, is highest (1.63) at +1.00 eV. Within 1.5 eV of the Fermi level it is lowest (0.39) at −1.20 eV."]}, "run_times": {"this_property": ["Our DFT code, r²SCAN single point with density of states (8 atoms, 9×9×9 k-mesh, 17×17×17 k-mesh for the density of states): 30 s on 16 vCPUs (AMD EPYC)."]}}